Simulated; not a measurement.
{"formula": "HgSb4S8", "space_group": "C2/c", "property": "the electronic and static permittivities, Born charges and optical vibrations at Γ", "method": {"name": "the dielectric response, starting from the crystal as relaxed in RPBE", "program": "our DFT code", "run_in": "RPBE", "as_run": ["Our DFT code calculated the response to a field and the vibrations at Γ by perturbation theory in RPBE, for the relaxed crystal."], "by_quantity": ["birefringence: RPBE, of the electrons alone, at long wavelengths; in size", "refractive index: RPBE, of the electrons alone, at long wavelengths"], "in_general": "Perturbation theory gives the electronic permittivity and, except in most magnets, the Born charges. Where it can't take the ground state's functional, another stands in. Harmonic vibrations give the ions' part. Against measurements, r²SCAN's electronic permittivity was typically 5% off (HSE06's 2%), at worst 31% high or 66% low, and the top frequency 3%. Across 120 crystals, r²SCAN's static permittivity was typically 4% off below 20, and 21% above. Our DFT code gives the electrons' response and force constants. A repeat uses VASP. Our own scripts take slopes where runs give only forces or Berry phases, impose symmetry and sum rules, find the modes, and apply Gonze and Lee's formulas."}, "notes": ["Our DFT code calculated the response to a field and the vibrations at Γ by perturbation theory in RPBE, for the relaxed crystal."], "caution": "Some of these results are doubtful; see the notes after them.", "values": {"electronic_permittivity": 3.99, "static_permittivity": 5.7, "refractive_index": 1.997, "birefringence": 0.601, "lowest_optical_vibration_at_Γ_in_cm⁻¹": 3, "highest_vibration_at_Γ_without_the_longitudinal_shift_in_cm⁻¹": 466, "highest_vibration_at_Γ_with_the_longitudinal_shift_in_cm⁻¹": 466}, "structure": {"cell": {"a": 28.562, "b": 4.957, "c": 30.946, "beta": 102.64}, "sites": [["Hg", "4a", 0, 0, 0], ["Hg", "4e", 0, 0.5361, 0.25], ["Sb", "8f", 0.0514, 0.1954, 0.8691], ["Sb", "8f", 0.0527, 0.3057, 0.117], ["Sb", "8f", 0.2317, 0.3751, 0.047], ["Sb", "8f", 0.2269, 0.2183, 0.7901], ["S", "8f", 0.0306, 0.0597, 0.6673], ["S", "8f", 0.0293, 0.4417, 0.4198], ["S", "8f", 0.0717, -0.0416, 0.5553], ["S", "8f", 0.0697, 0.5309, 0.3079], ["S", "8f", 0.1991, 0.419, 0.2332], ["S", "8f", 0.1964, 0.0644, 0.9841], ["S", "8f", 0.2271, -0.0025, 0.6463], ["S", "8f", 0.2257, 0.4637, 0.8963]], "relaxed_in": "RPBE", "starting_structure": "a measured one from the Crystallography Open Database"}, "notes_on_the_results": {"notes": ["Electronic permittivity ε∞, with the ions held: 4.10 along b, and from 2.75 to 5.11 in the plane of a and c, with a mean of 3.99. Well below the gap and above the vibrations, the mean gives a refractive index of 1.997, and the birefringence is 0.601. Light that passes straight through the layers has indices of 2.026 and 2.260, which differ by 0.234.", "Born charges in e, as means over directions, with their range over an element's sites: Hg +1.17 to +1.22, Sb +1.98 to +2.16, S −1.51 to −0.64.", "Static permittivity, with the ions free and the cell held: 6.70 along b, and from 3.07 to 7.42 in the plane of a and c, with a mean of 5.73. For a field straight across the layers it is 3.07. Of the 1.74 that the ions add to the mean, 0.21 comes from the vibration at 261 cm⁻¹ (kinetic energy 82% S and 18% Sb) and 0.17 from that at 226 cm⁻¹ (85% S and 14% Sb). The lowest vibration that adds 0.1 or more is at 81 cm⁻¹ (50% S and 40% Sb), and adds 0.12. The polar vibrations' mean frequency, weighted by what each adds and taken over inverse squares, is 78 cm⁻¹. That leaves out those under 16 cm⁻¹, which together add only 0.08.", "Optical vibrations at Γ, without the longitudinal shift, run from 3 to 466 cm⁻¹, and number 153. The lowest one's kinetic energy is 56% Sb, 30% S and 14% Hg, and the highest one's 100% S. With the field that a long polar wave brings, the highest frequency in any direction is 466 cm⁻¹.", "The lowest frequency is too near zero to tell whether the crystal would distort, since for such a vibration a real one under 20 cm⁻¹ can't be told from an imaginary one."], "on_the_method": {"caveats": ["The lowest frequency is too near zero to tell whether the crystal would distort, since for such a vibration a real one under 20 cm⁻¹ can't be told from an imaginary one.", "Its layers, chains or molecules are all but unbound in this functional, so its volume probably depends on where the relaxation stopped."]}}, "run_times": {"this_calculation": ["Our DFT code, RPBE DFPT Γ-point phonons, permittivity and Born charges with their ground state (52 atoms, 12 k-points, 12-point k-mesh for the density and further k-points of its own for the field's response): 13 min on 16 vCPUs (AMD EPYC)."]}}